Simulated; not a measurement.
{"formula": "Tl2CuCoO4", "space_group": "Fddd", "property": "effective masses", "method": {"name": "r²SCAN+U+rVV10 without spin–orbit coupling or phonons, as the bare bands' conductivity masses, averaged over each edge's carriers at 300 K", "program": "The DFT code and BoltzTraP2 26.3.1", "known_error": "We have no test on magnets, whose masses depend strongly on the functional and the U."}, "notes": ["The layers lie in the ab plane.", "A carrier's mass is the harmonic mean over directions.", "The distance to the next band is the least at one k-point, among the states within 0.1 eV of the edge.", "The masses are averaged over magnetic domains.", "Spin–orbit coupling on its heavy atoms can change the masses markedly.", "The moments are held in their order, which a real crystal may have lost at 300 K. Another order, even of nearly the same energy, can halve or double a heavy mass.", "These masses can depend strongly on the U, and with the same U two codes differed by a quarter in one of our tests. Real carriers in such a crystal may hop as small polarons, which are left out.", "The remaining notes are on the crystal's structure and ground state.", "r²SCAN binds monovalent Cu in oxides too weakly against divalent Cu and the metal, by about 0.1 eV for each Cu atom in our test against measurement. So it makes Cu₂O unstable against CuO and Cu, though the real one is stable.", "In our tests on oxides, the gap in r²SCAN with a U missed measured ones by 0.5 eV on average, and was about as often too wide as too narrow.", "r²SCAN+U+rVV10 can choose the wrong magnetic order, or give one to a crystal that really has none."], "caution": "Some of these results are doubtful; see the notes after them.", "values": {"electron_mass_mₑ": 1.2, "electron_masses_by_direction_mₑ": {"along a": 0.6, "along c": 2.4, "along b": 2.5}, "electron_mass_within_layers_mₑ": 0.96, "electron_density_of_states_mass_mₑ": 1.9, "effective_density_of_conduction_states_at_300_K_per_cm3": 6.8e+19, "distance_to_the_next_conduction_band_of_its_spin_eV": 0.07, "hole_mass_mₑ": 1.3, "hole_masses_by_direction_mₑ": {"along c": 0.67, "along b": 1.7, "along a": 5.9}, "hole_mass_within_layers_mₑ": 2.6, "hole_density_of_states_mass_mₑ": 2.4, "effective_density_of_valence_states_at_300_K_per_cm3": 9.2e+19, "distance_to_the_next_valence_band_of_its_spin_eV": 0.16}, "structure": {"origin_choice": 2, "cell": {"a": 5.356, "b": 11.688, "c": 19.652}, "sites": [["Tl", "16g", 0.125, 0.125, 0.2934], ["Cu", "8a", 0.125, 0.125, 0.125], ["Co", "8b", 0.125, 0.125, 0.625], ["O", "32h", 0.1251, 0.2701, 0.8706]], "relaxed_in": "r²SCAN+U+rVV10 (U = 2.3 eV on Co)", "starting_structure": "a calculated one from the Alexandria database"}, "ground_state": {"method": "r²SCAN+U+rVV10", "program": "dft", "energy_above_hull_meV_per_atom": 203, "magnetic_order": "antiferromagnetic"}, "notes_on_the_results": {"notes": ["The gap of these bands, 0.73 eV, is well under HSE06's, 1.61, but HSE06 can overstate the gaps of such compounds, so either may be the nearer.", "The magnetic cell is twice as large as the crystal's primitive cell. That folds the bands, so the next band can be the same one, brought from another wavevector.", "The remaining notes are on the crystal's structure and ground state.", "One compound that might be among its lowest competing phases, Cu₅Co₁₉O₃₂ (structure by analogy, space group R3m, with 56 atoms in its primitive cell), went uncalculated, so the energy above the hull may be too low."]}, "run_times": {"this_property": ["r²SCAN+U+rVV10 single point with band energies, 6 runs (32 atoms, 80 k-points, spin-polarised): from 63 s (bands at 2 k-points) to 8.6 min (bands at 320 k-points) on 16 vCPUs (Intel Xeon), summing to 31 min.", "BoltzTraP2, band interpolation and Boltzmann transport (32 atoms, 16 bands, 550 irreducible k-points): 7 s on 4 vCPUs (AMD EPYC).", "Together these used 8.2 vCPU-hours."]}}